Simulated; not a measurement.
{"formula": "KSH", "space_group": "P2_1/m", "property": "lattice thermal conductivity", "of": {"temperature_K": 600}, "method": {"name": "the phonons' Boltzmann equation with three-phonon, four-phonon and isotope scattering, and wave-like tunnelling between branches, on forces from r²SCAN", "program": "The DFT code, phono3py 4.13 and FourPhonon 1.3, with our own scripts for the force constants", "known_error": "In our tests near 300 K, some in PBEsol, crystals that were too anharmonic for this method or had imaginary modes came out at 0.3 to 4 times the measured value."}, "notes": ["The crystal is taken as perfectly ordered, and any mixing of its elements on one kind of site, as in a solid solution, would usually lower the conductivity, and greatly if their masses differ widely.", "Wavevectors q are in the reciprocal axes of the conventional cell.", "The remaining notes are on the crystal's structure and ground state.", "The gap in r²SCAN is typically 20 to 30% too narrow, by our tests."], "caution": "Some of these results are doubtful; see the notes after them.", "structure": {"cell": {"a": 4.363, "b": 4.921, "c": 6.588, "beta": 100.96}, "sites": [["K", "2e", 0.2351, 0.25, 0.2622], ["H", "2e", 0.5276, 0.25, 0.8962], ["S", "2e", 0.2578, 0.25, 0.7578]], "relaxed_in": "r²SCAN", "starting_structure": "a calculated one from the Materials Project"}, "values": {"conductivity_W_per_m_K": null}, "ground_state": {"method": "r²SCAN", "program": "dft", "energy_above_hull_meV_per_atom": 0, "magnetic_order": "none"}, "notes_on_the_results": {"notes": ["The conductivity isn't settled, since in displacements as large as thermal motion's at 600 K the cubic forces are 45.3% of the harmonic ones, and we trust force constants of the lattice at rest only up to 30%. The fitted force constants give no imaginary phonon.", "Its phonons' widths are on average 88.4% of their frequencies, counting none as over 100%, where we trust this perturbation theory only up to 8%. Without four-phonon scattering, whose calculated rates are unsure once they are so high, the mean width would be 15.2%. The solution itself came to 0.86 W/(m K), as a mean over directions. That and the figures below may be far off, and count as no values. In our tests, crystals that were too anharmonic mostly came out at 0.4 to 0.9 times their measured conductivities, but CuI at 4 times. The force constants were fitted to the forces in 244 randomly displaced supercells, with Born charges found by perturbation theory with r²SCAN.", "By direction, the solution came to 1.32 W/(m K) along a, 0.17 along b and 0.71 along c, and its principal values are 0.17, 0.18 and 2.22. The lowest lies along b.", "The heat capacity is 1.57 MJ/(m³ K). In displacements as large as classical thermal motion's, the cubic forces are 45% of the harmonic ones. The strongest bonds set that figure, which says little of a loosely held atom. Over all the modes, most of which carry little heat, the phonons' widths are on average 88.4% of their frequencies, and would be 15.2% without four-phonon scattering. Four-phonon collisions make 78% of the scattering of those that carry the heat.", "Half of the heat is carried by phonons below 52 cm⁻¹, and nine tenths below 120, in a spectrum that reaches 2652 and whose widest gap runs from 434 to 2645. Half is carried by free paths of over 0.50 nm, in modes that hold 2.3% of the heat capacity. Half is carried by phonons that are faster than 2.4 km/s, and half by those that live longer than 0.20 ps. These medians follow whichever modes still carry the heat, so more scattering can raise them. Those figures are of the mean over directions. In the worst one, half of the heat is carried by modes that hold 2.0% of the heat capacity, and the carriers' velocities have a median component that way of 1.8 km/s, and their lifetimes a median of 0.13 ps. In the best, those are 0.90%, 1.8 km/s and 0.34 ps.", "By frequency, in steps of 20 cm⁻¹ from zero, the shares of the heat are 10, 26, 22, 17, 10, 5, 3 and 3%, with 3% above 160. By branch, counted from the lowest at each wavevector, the first 6 carry 27, 23, 22, 8, 6 and 4%, and the other 12 together 11%.", "These are the 8 modes with the largest shares of the heat on this mesh of 2,145 wavevectors, each with its number of equivalent wavevectors, its frequency, speed and lifetime, and their joint share: branch 3 at q = (1/15, 0, 0), ×2, 19 cm⁻¹, 3.6 km/s, 2.8 ps, 2.0%; branch 3 at q = (1/15, 0, 1/11), ×2, 27 cm⁻¹, 3.7 km/s, 2.5 ps, 1.5%; branch 3 at q = (0, 0, 1/11), ×2, 22 cm⁻¹, 4.6 km/s, 1.2 ps, 1.3%; branch 3 at q = (0, 1/13, 0), ×2, 21 cm⁻¹, 4.0 km/s, 1.3 ps, 1.2%; branch 1 at q = (2/15, 0, 0), ×2, 17 cm⁻¹, 1.9 km/s, 8.5 ps, 1.2%; branch 3 at q = (1/15, 1/13, 0), ×4, 34 cm⁻¹, 4.5 km/s, 0.55 ps, 1.1%; branch 3 at q = (1/15, 0, −1/11), ×2, 23 cm⁻¹, 4.0 km/s, 1.2 ps, 1.0%; branch 3 at q = (0, 1/13, 1/11), ×4, 26 cm⁻¹, 3.7 km/s, 0.69 ps, 0.9%. The modes nearest Γ also stand for the longer waves that the mesh misses, so their shares, and those of the lowest frequencies, depend on the mesh. The four-phonon rates are sampled at random, so the lifetime and share of a mode that is scattered mostly that way can be far off.", "It would be 98% higher without four-phonon scattering, the same with one isotope of each element, and the same by relaxation times, which treat every collision as resisting the flow. Tunnelling between modes gives 89% of it, or 0.76 W/(m K), which is left out of the shares of the heat above. In grains of 100 nm, whose walls scatter every phonon, it is 0.85 W/(m K), or 99% as much. That includes 0.76 W/(m K) of tunnelling, which was calculated again with the walls' scattering added to the modes' widths. Of the heat in those grains, tunnelling aside, half is carried below 53 cm⁻¹ and nine tenths below 120, and the lowest three branches carry 71%. With tunnelling, the conductivity within such a grain is 1.32 W/(m K) along a, 0.17 along b and 0.71 along c. Tunnelling isn't calculated again for the mean values without four-phonon scattering and with one isotope of each element, but is held at 0.76 W/(m K).", "By the fitted force constants, the lowest optical mode at Γ is 55 cm⁻¹, moving the atoms mostly along b, with 53% of its kinetic energy on K and 45% on S; and the lowest mode of the waves that double the cell, at q = (0, 0, 1/2), is 33 cm⁻¹, moving the atoms mostly along b, with 59% of its kinetic energy on K and 38% on S. Under 40 cm⁻¹ the fit can be off by tens of cm⁻¹, and can hide a weak instability. A mode can be low because its atoms are heavy, so these shares needn't show which atom is held most loosely.", "At 600 K its phonons are strongly damped. Heat then also shifts their frequencies, which is left out, and can change the value by a third or more. The widths and the four-phonon share may be too high, and the conductivity too low, since the crystal has stiff bonds, with phonons up to 2652 cm⁻¹, and where such bonds swing, as in a molecular ion, this method can overstate four-phonon scattering. Hydrogen's zero-point motion is large, and its effect on the force constants is left out. In our test, r²SCAN gave LiH 1.5 times its measured conductivity, and NaH 3 times a pressed pellet's.", "A separate calculation of its harmonic spectrum, by frozen waves, found no imaginary mode at its own wavevectors."]}, "run_times": {"this_property": ["Drawing of randomly displaced supercells: 2 s on 4 vCPUs (AMD EPYC).", "r²SCAN single point, 234 runs: from 7 s (18 atoms, 12 k-points) to 19 s (30 atoms, 12 k-points) on 4 vCPUs (AMD EPYC), summing to 45 min.", "r²SCAN single point, 14 runs: from 5 s (30 atoms, 16 k-points) to 11 s (30 atoms, 3×3×3 k-mesh) on 16 vCPUs (AMD EPYC), summing to 1.8 min.", "r²SCAN DFPT permittivity and Born charges with their ground state (6 atoms, 72 k-points, further k-points of its own for the field's response): 7 s on 16 vCPUs (AMD EPYC).", "phono3py and FourPhonon, phonon Boltzmann transport with three-phonon scattering and randomly sampled four-phonon processes, after a fit of force constants to given forces (6 atoms, 2,145 three-phonon q-points): 7.0 min on 16 vCPUs (AMD EPYC).", "Together these used 5.4 vCPU-hours."]}}